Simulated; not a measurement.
{"formula": "Ba6SeS3Cl2", "space_group": "C2/m", "property": "relaxed structure and formation energy", "method": {"name": "r²SCAN+rVV10", "program": "dft"}, "notes": ["A learned potential took the relaxation's first steps, and DFT finished it. No distortion of lower symmetry was looked for, except any that an order of spins or orbitals brings, so the crystal may be unstable against one.", "The hull is built from a list of measured and predicted phases of these elements, in the same method. Most of those were relaxed by a learned potential and then loosely by DFT, which in a few left the potential's cell as it was.", "The states at the Fermi level are averaged over about 0.1 eV.", "A label such as Ba1 counts that element's sites, in the structure's order.", "Our list of phases has no other structure of this formula, so none was compared."], "structure": {"cell": {"a": 7.795, "b": 13.523, "c": 7.856, "beta": 109.32}, "sites": [["Ba", "4i", 0.2421, 0, 0.7361], ["Ba", "8j", 0.247, 0.335, 0.7359], ["Se", "2a", 0, 0, 0], ["S", "2d", 0, 0.5, 0.5], ["S", "4h", 0, 0.1668, 0.5], ["Cl", "4g", 0, 0.3334, 0]], "relaxed_in": "r²SCAN+rVV10", "before_relaxation": {"source": "a calculated one from the Alexandria database", "space_group": "C2/m", "cell": {"a": 7.906, "b": 13.67, "c": 7.965, "beta": 109.29}, "sites": [["Ba", "4i", 0.2397, 0, 0.7342], ["Ba", "8j", 0.2471, 0.3358, 0.7337], ["Se", "2a", 0, 0, 0], ["S", "2d", 0, 0.5, 0.5], ["S", "4h", 0, 0.167, 0.5], ["Cl", "4g", 0, 0.3335, 0]]}}, "values": {"formation_energy_eV_per_atom": -2.393, "energy_above_hull_meV_per_atom": 0, "cohesive_energy_eV_per_atom": 4.72, "band_gap_eV": 0.0, "states_at_fermi_level_per_eV_per_atom": 0.33, "unenhanced_sommerfeld_coefficient_mJ_per_K2_per_mol_of_atoms": 0.77, "density_g_per_cm3": 4.55, "volume_Å3_per_atom": 32.56, "magnetic_order": "none", "dimensions_of_bonding": 3, "is_polar": false, "nearest_neighbours_Å": {"Ba–S": 3.12, "Ba–Se": 3.23, "Ba–Cl": 3.26}, "neighbours": {"Ba1": "3 S (2 at 3.13 and 1 at 3.15 Å), 1 Se at 3.23 Å and 2 Cl at 3.26 Å [BaS₃SeCl₂ octahedron]", "Ba2": "3 S (2 at 3.12 and 1 at 3.15 Å), 1 Se at 3.23 Å and 2 Cl at 3.26 and 3.27 Å [BaS₃SeCl₂ octahedron]", "Se": "6 Ba at 3.23 Å", "S1": "6 Ba (4 at 3.12 and 2 at 3.15 Å)", "S2": "6 Ba (2 at 3.12, 2 at 3.13 and 2 at 3.15 Å)", "Cl": "6 Ba (4 at 3.26 and 2 at 3.27 Å)"}, "lowest_mixture_of_other_formulas": [{"formula": "Ba6S5Cl", "space_group": "C2/m", "share_of_atoms": 0.6, "formation_energy_eV_per_atom": -2.439, "structure_is_from": "Alexandria"}, {"formula": "Ba4Se3Cl", "space_group": "I4/mmm", "share_of_atoms": 0.222, "formation_energy_eV_per_atom": -2.367, "structure_is_from": "Alexandria"}, {"formula": "BaCl2", "space_group": "Pnma", "share_of_atoms": 0.133, "formation_energy_eV_per_atom": -3.03, "structure_is_from": "the Materials Project"}, {"formula": "Ba", "share_of_atoms": 0.044}], "energy_above_that_mixture_meV_per_atom": 0}, "notes_on_the_results": {"notes": ["Through its 1 Se, 3 S and 2 Cl, each Ba shares edges with 12 Ba, and corners with 6 Ba (Ba–S/Se/Cl–Ba 179 to 180°).", "The formation energy is relative to bcc Ba, trigonal Se, orthorhombic S₈ and Cl₂ molecules.", "No moments survive from a start with parallel spins."], "on_the_method": {"known_error": "On compounds with a large volume per atom in our tests, it missed measured formation enthalpies by 0.06 eV per atom and volumes by 1.7% on average. Its competing phases and elements may have used any of our builds. Put on one zero, their energies agreed within 0.13 meV per atom in nine of ten, but about one magnetic run in fifty ended in another state."}}, "run_times": {"relaxation_and_ground_state": ["The learned potential PET-MAD, first guess at the structure, which DFT may not use (12 atoms): 11 s on 4 vCPUs (Intel Xeon).", "r²SCAN+rVV10 single point (12 atoms, 3×3×3 k-mesh, spin-polarised): 25 s on 4 vCPUs (Intel Xeon).", "r²SCAN+rVV10 single point, 3 runs (12 atoms): from 8 s (100 k-points, light settings) to 45 s (294 k-points) on 16 vCPUs (Intel Xeon), summing to 67 s.", "r²SCAN+rVV10 relaxation (12 atoms, 96 k-points, 4 steps): 16 s on 16 vCPUs (Intel Xeon).", "r²SCAN+rVV10 single point with band energies (12 atoms, 5×5×5 k-mesh, bands at 189 k-points): 17 s on 16 vCPUs (Intel Xeon).", "Together these used 29 vCPU-minutes."]}}